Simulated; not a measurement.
{"formula": "Fe3TiO6", "space_group": "P1", "property": "band gap", "method": {"name": "HSE06, without phonons or spin–orbit coupling", "program": "dft", "known_error": "In our tests on 44 magnetic insulators of 3d metals, HSE06 missed the measured gap, mostly an edge of absorption, by 0.7 eV on average, and was usually too wide."}, "notes": ["Those differ slightly, which adds to the error of any difference between the runs, and can by itself fail a check.", "The least direct gap is taken within one spin.", "HSE06's band edges were sought on its k-mesh, at points where the ground state's bands lie at or near their edges, and where its own levels pointed to a narrower gap. So a place that symmetry doesn't fix is usually taken from those bands, and is only rough.", "Coordinates of k are in the reciprocal axes of the conventional cell.", "The remaining notes are on the crystal's structure and ground state.", "r²SCAN+U can choose the wrong magnetic order, or give one to a crystal that really has none.", "With a U, an order of the d orbitals can distort a crystal far more than it really does."], "caution": "The crystal's structure or ground state is in some doubt; see the notes after the results.", "structure": {"cell": {"a": 5.073, "b": 5.089, "c": 5.433, "alpha": 116.62, "beta": 90.93, "gamma": 119.75}, "sites": [["Fe", "1a", 0, 0, 0], ["Fe", "1a", 0.2185, 0.433, 0.6345], ["Fe", "1a", 0.7194, 0.4384, 0.1285], ["Ti", "1a", 0.5087, 0.0146, 0.5096], ["O", "1a", 0.1246, 0.5553, 0.3323], ["O", "1a", 0.3282, 0.2333, 0.8158], ["O", "1a", 0.4211, 0.215, 0.3218], ["O", "1a", 0.5992, 0.9127, 0.8181], ["O", "1a", 0.7941, 0.9155, 0.3329], ["O", "1a", 0.9122, 0.4987, 0.8107]], "relaxed_in": "r²SCAN+U (U = 2.5 eV on Fe and 1.4 eV on Ti)", "starting_structure": "a calculated one from the Materials Project"}, "values": {"band_gap_eV": 1.41, "gap_type": "indirect", "valence_top_at": "zone-boundary point k = (0, 0, 0.5)", "conduction_bottom_at": "zone-boundary point k = (0.5, −0.5, 0.5)", "least_direct_gap_eV": 1.52, "least_direct_gap_at": "near k = (0.09, 0.02, −0.36)", "sizes_of_the_largest_moments_within_atomic_spheres_μB": {"Fe": 3.95}}, "ground_state": {"method": "r²SCAN+U", "program": "dft", "energy_above_hull_meV_per_atom": 20, "band_gap_eV": 0.97, "magnetic_order": "ferrimagnetic"}, "notes_on_the_results": {"notes": ["Both edges belong to the minority spin.", "The remaining notes are on the crystal's structure and ground state.", "The crystal's relaxation began in space group R3 with 10 atoms in the primitive cell, and didn't keep that symmetry."]}, "run_times": {"this_property": ["HSE06 single point with band energies (10 atoms, 4×4×4 k-mesh, bands at 1 k-point, spin-polarised): 54 s on 16 vCPUs (AMD EPYC).", "PBEsol+U single point, 2 runs (10 atoms, 3×3×3 k-mesh, spin-polarised): 9 to 11 s each on 4 vCPUs (AMD EPYC).", "PBEsol+U search for the lowest filling of the orbitals (10 atoms, 3×3×3 k-mesh, spin-polarised, light settings): 36 s on 4 vCPUs (AMD EPYC).", "HSE06 single point with band energies (10 atoms, 4×4×4 k-mesh, bands at 1 k-point, spin-polarised): 3.0 min on 16 vCPUs (AMD EPYC).", "Together these used 67 vCPU-minutes."]}}